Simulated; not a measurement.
{"formula": "B6As", "space_group": "R-3m", "property": "point defect", "of": {"defect": "O on As's site"}, "method": {"name": "r²SCAN supercell at one k-point, searched from several starting structures in PBEsol, corrected for its size, and set against HSE06's band edges", "program": "VASP 6.6.1, with our DFT code for the band edges and the permittivity, and pydefect 0.10.1 for the correction", "known_error": "Twenty donors' levels were 0.15 eV from measured ones on average, but the seven deeper than 0.1 eV were 0.4 off and the worst 1.4; formation energies were 0.5 eV off for Schottky and Frenkel pairs, nearly all in halides, and a like calculation of neutral oxygen vacancies was 0.8 eV off."}, "notes": ["Charges from +1 to −1 were calculated, in a supercell of 112 atoms whose images lie 10.6 Å apart. There, at one mean-value k-point, away from Γ, VASP relaxed nine defect structures with PBEsol, and then, with r²SCAN, the best at each charge that the defect held. A relaxation stops, often at its first step in the second functional, once it is predicted to gain under 4 meV more in the first or 8 meV in the second, and that gain is counted. One that runs out of steps may have up to 50 meV left. The size correction (after Kumagai and Oba) uses a static permittivity of 7.5 to 8.2 by axis.", "O₂ is taken as no richer than at 1000 K and 1 bar, and all else is at 0 K.", "The remaining notes are on the crystal's structure and ground state.", "The gap in r²SCAN is typically 20 to 30% too narrow, by our tests."], "caution": "Some of these results are doubtful; see the notes after them.", "structure": {"cell": {"a": 6.132, "c": 11.896}, "sites": [["B", "18h", 0.1033, 0.8967, 0.3816], ["B", "18h", 0.1503, 0.8497, 0.5279], ["As", "6c", 0, 0, 0.1004]], "relaxed_in": "r²SCAN", "starting_structure": "a calculated one from the Materials Project"}, "values": {"host_band_gap_eV": 3.4, "stable_charges": [1, 0, -1], "transition_levels": [{"charges": "+1/0", "above_valence_band_eV": 0.72, "below_conduction_band_eV": 2.68}, {"charges": "0/-1", "above_valence_band_eV": 2.31, "below_conduction_band_eV": 1.09}], "formation_energy_with_fermi_level_at_valence_band_top_eV": {"+1": 3.17, "0": 3.89, "-1": 6.21}, "formation_energy_with_fermi_level_in_mid_gap_eV": 3.89, "growth_for_these_energies": {"favours_the_defect": "most", "chemical_potentials_from_elements_at_0_K_eV": {"O": -5.27, "As": -1.47}, "in_equilibrium_with": ["solid B₆O from the Materials Project"]}, "unpaired_electrons": {"+1": 0, "0": 1, "-1": 0}, "capture_of_a_carrier": {"charge_before": -1, "captures": "hole", "zero_phonon_line_eV": 2.31, "relaxation_energy_eV": 0.32, "mean_phonon_energy_meV": 56, "huang_rhys_factor": 5.8, "classical_barrier_to_nonradiative_capture_eV": 3.06, "emission_peak_if_radiative_eV": 1.99, "emission_width_at_300_K_eV": 0.36}}, "ground_state": {"method": "r²SCAN", "program": "our DFT code", "energy_above_hull_meV_per_atom": 0, "magnetic_order": "none"}, "notes_on_the_results": {"notes": ["Aligned by the mean electrostatic potential, HSE06's valence-band top lies 0.34 eV below r²SCAN's, and its conduction-band bottom 0.18 eV above r²SCAN's, whose gap is 2.88 eV with the supercell's settings. Unless it is said below, a deep level stays put while those edges move, so its depth changes by that edge's shift.", "At a charge of +1, it has 3 B at 1.73 Å, where As had 3 B at 2.00 Å and 1 As at 2.39 Å (of which 1 As is now 2.93 Å away), and lies 0.3 Å off the site. At a charge of 0, with one unpaired electron and 64% of the atoms' spin on one As, it has 3 B at 1.70 Å, where As had 3 B at 2.00 Å and 1 As at 2.39 Å (of which 1 As is now 2.95 Å away), and lies 0.4 Å off the site. At a charge of −1, it has 3 B at 1.68 Å, where As had 3 B at 2.00 Å and 1 As at 2.39 Å (of which 1 As is now 2.87 Å away), and lies 0.6 Å off the site.", "At a charge of −1 the defect can capture a hole from the valence-band top, which frees 2.31 eV. The atoms then move, by 2.0 amu^½ Å in mass-weighted distance, and give 0.32 eV to phonons, so the emission peaks at 1.99 eV. By the forces that set off that motion, the phonons' mean energy is 56 meV, and so the Huang–Rhys factor is 5.8. That makes the band 0.32 eV wide at half its height in the cold, and 0.36 eV at 300 K. The two states' parabolas cross 3.1 eV up, which is the classical barrier to capture without light. Any error in HSE06's gap passes into these energies. Stiff modes rule the phonons' mean energy, so the Huang–Rhys factor is a lower bound. In our tests in GaN, this method's emission peaks were 0.15 to 0.9 eV too low.", "Only the nearest neighbours are listed, so longer bonds may be left out. HSE06 often makes so wide a gap too narrow, by a few tenths of an eV or, in the widest, by over 2 eV, so levels may lie further from one edge or both than is given, and one just inside the true gap may be missed. The edges' error also passes into the formation energies of charged states, and of those with a shallow or localised carrier."]}, "run_times": {"this_property": ["Our DFT code, r²SCAN single point (14 atoms, 80 k-points): 4 s on 4 vCPUs (AMD EPYC 9R14).", "Our DFT code, HSE06 single point with band energies (14 atoms, 80 k-points, bands at 5 k-points): 41 s on 16 vCPUs (AMD EPYC).", "Our DFT code, r²SCAN single point with band energies (14 atoms, 175 k-points, bands at 4 k-points): 8 s on 4 vCPUs (AMD EPYC).", "Our DFT code, r²SCAN DFPT Γ-point phonons, permittivity and Born charges with their ground state (14 atoms, 5×5×5 k-mesh, further k-points of its own for the field's response): 18 s on 16 vCPUs (AMD EPYC).", "pydefect, finite-size charge corrections, 9 runs: 2 to 3 s each on 4 vCPUs, summing to 20 s.", "Its runs, timed or not, include those on the perfect crystal, and any on an element, but not those behind its hull of competing phases."]}}